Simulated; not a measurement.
{"formula": "HgCdTe2", "space_group": "I-42d", "property": "Pockels effect", "method": {"name": "r²SCAN perturbation theory for χ⁽²⁾, the Raman tensors and the Born charges, and r²SCAN+rVV10 finite displacements for the vibrations at Γ, in a clamped cell at 0 K and at low optical frequency", "program": "The DFT code, with our own scripts for combining those by Veithen, Gonze and Ghosez's formula", "known_error": "The error of these figures isn't known, since our tests against measurement counted no such run."}, "notes": ["If spin–orbit coupling, which this response leaves out, makes the real gap narrower than r²SCAN's is without it, the electrons' response is probably larger, and if it closes or inverts the gap these values don't hold.", "The remaining notes are on the crystal's structure and ground state.", "The ground state's two gaps alone don't show whether spin–orbit coupling has inverted the bands.", "With spin–orbit coupling a gap in r²SCAN+rVV10 is usually too narrow, unless the bands are inverted, so it needn't be nearer the real one than the gap without."], "caution": "Some of these results are doubtful; see the notes after them.", "structure": {"cell": {"a": 6.517, "c": 13.057}, "sites": [["Hg", "4a", 0, 0, 0], ["Cd", "4b", 0, 0, 0.5], ["Te", "8d", 0.251, 0.25, 0.125]], "relaxed_in": "r²SCAN+rVV10", "starting_structure": "a calculated one from the Open Quantum Materials Database"}, "values": {"largest_r_pm_per_V": null, "largest_n3r_pm_per_V": null, "largest_n3r_over_the_permittivity_along_the_field_pm_per_V": null}, "ground_state": {"method": "r²SCAN+rVV10", "program": "dft", "energy_above_hull_meV_per_atom": 5, "magnetic_order": "none"}, "notes_on_the_results": {"notes": ["This run failed a check, so its figures are only in these notes, as calculated, and aren't given as values. In r²SCAN+rVV10 the least direct gap is only 0.34 eV, under our limit of 0.7 eV, below which a response of third order depends strongly on the gap, and may not be converged.", "The electrons' response keeps r²SCAN's own gap, which is about 0.4 eV on its k-mesh, though a mesh can miss the band edges. The cell is clamped, as above its acoustic resonances, so the part that a piezoelectric strain adds is left out.", "r in pm/V, with its electrons' and its ions' parts in brackets, and x, y and z along a, b and c: r₆₃ = −14.3 (−11.4, −2.88), r₄₁ = −12.8 (−11.4, −1.36), and symmetry gives the rest.", "The largest coefficient for any polarisation of the light and direction of the field is 15.4 pm/V, for light polarised at θ = 59° from z and φ = 45° from x, and a field at θ = 47° from z and φ = 45° from x. The clamped permittivity along that field is 16.2.", "Of that coefficient, taken as positive, the electrons give +13.1 pm/V and the ions +2.31. The ions' largest parts come from the vibrations at 29 cm⁻¹ (+1.29 pm/V, with its kinetic energy 40% on Hg, 33% on Cd and 27% on Te), 39 cm⁻¹ (+0.42 pm/V, with 44% on Cd, 33% on Te and 23% on Hg) and 96 cm⁻¹ (+0.25 pm/V, with 54% on Hg, 30% on Cd and 15% on Te).", "The electrons' refractive index n at low frequency is 3.247 for light polarised across c and 3.251 along it. A field E changes the refractive index n by −n³rE/2.", "The product n³r reaches 528 pm/V, for about the same light and field as r.", "The ratio of n³r to the clamped permittivity along the field reaches 32.7 pm/V, for about the same light and field as r.", "The remaining notes are on the crystal's structure and ground state.", "In r²SCAN+rVV10, a gap as narrow as this crystal's is often half the real one, or less."]}, "run_times": {"this_property": ["r²SCAN DFPT Raman tensors and χ⁽²⁾ with their ground state (8 atoms, 4×4×4 k-mesh, 7×7×7 k-mesh for the density and further k-points of its own for the field's response): 26 min on 16 vCPUs (AMD EPYC).", "r²SCAN+rVV10 finite-difference Γ-point phonons with their ground state (8 atoms, 147 k-points): 69 s on 16 vCPUs (AMD EPYC).", "r²SCAN DFPT permittivity and Born charges with their ground state (8 atoms, 147 k-points, further k-points of its own for the field's response): 61 s on 16 vCPUs (AMD EPYC).", "Together these used 7.4 vCPU-hours."]}}